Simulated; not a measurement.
{"formula": "RbCeTeCl2", "space_group": "Cmcm", "property": "band gap", "method": {"name": "HSE06, without phonons or spin–orbit coupling", "program": "dft", "known_error": "We have no test on such magnets, and in our tests on 44 magnetic insulators of 3d metals HSE06 missed the measured gap by 0.7 eV on average."}, "notes": ["Spin–orbit coupling, which is left out, splits a partly filled f shell, and may change this gap markedly.", "Coordinates of k are in the reciprocal axes of the conventional cell.", "The remaining notes are on the crystal's structure and ground state.", "r²SCAN leaves the 4f electron of trivalent Ce at the Fermi level, which can make an insulator a metal. A partly filled 4f shell has several states in r²SCAN, and a calculation can end in one that is up to 0.1 eV per atom above the lowest.", "r²SCAN+rVV10 can choose the wrong magnetic order, or give one to a crystal that really has none."], "structure": {"cell": {"a": 4.566, "b": 17.114, "c": 9.086}, "sites": [["Rb", "4c", 0, 0.2777, 0.25], ["Ce", "4a", 0, 0, 0], ["Te", "4c", 0, 0.5124, 0.25], ["Cl", "8f", 0, 0.1578, 0.5264]], "relaxed_in": "r²SCAN+rVV10", "starting_structure": "a calculated one from the Alexandria database"}, "values": {"band_gap_eV": 1.93, "gap_type": "direct", "valence_top_at": "zone-boundary point k = (0, 1, 0)", "conduction_bottom_at": "zone-boundary point k = (0, 1, 0)", "least_direct_gap_eV": 1.93, "band_gap_with_spin_orbit_eV": null}, "ground_state": {"method": "r²SCAN+rVV10", "program": "dft", "energy_above_hull_meV_per_atom": 67, "band_gap_eV": 0.49, "band_gap_with_spin_orbit_eV": 0.44, "magnetic_order": "antiferromagnetic"}, "notes_on_the_results": {"notes": ["HSE06 with spin–orbit coupling isn't set up here for magnets. The change that the coupling makes in r²SCAN+rVV10 would leave a gap of 1.88 eV, but what it does to this partly filled shell there needn't hold in HSE06."]}, "run_times": {"this_property": ["HSE06 single point with band energies (10 atoms, 36 k-points, bands at 4 k-points, spin-polarised): 5.5 min on 16 vCPUs (AMD EPYC)."]}}